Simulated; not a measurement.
{"formula": "Fe3Rh4Sn", "space_group": "P4/mmm", "property": "electric field gradients and quadrupole couplings", "method": {"name": "r²SCAN", "program": "dft", "known_error": "In our tests on 74 crystals, none a known magnet or with a U, 83 quadrupole couplings lay typically 10% from the measured ones, but small ones can be far off, and in four salts with nearly degenerate d orbitals Fe's Mössbauer splittings were mostly 1.6 to 3 times too large."}, "notes": ["The gradients are for atoms at rest. Vzz is the tensor's principal value of largest size. A site's number counts its element's sites in the structure's order.", "Spin–orbit coupling is left out, which can move the gradients at and beside Sn. In our tests it moved some heavy elements' by next to nothing, and Bi's in Bi₂Se₃ by over half.", "The gradients are those of the magnetic state, whose order, uneven filling of the orbitals or slight distortion can give a site a gradient or an asymmetry that the structure's symmetry forbids. Where it makes a site's atoms differ, the largest is given.", "The remaining notes are on the crystal's structure and ground state.", "r²SCAN puts the magnetic metals Cr, Fe and Co too low in energy beside many of their compounds, so one that has been made can seem unstable, most of all where that element is among its competing phases.", "r²SCAN can give a metal moments that are too large, or that the real one lacks, and can choose the wrong order."], "caution": "Some of these results are doubtful; see the notes after them.", "structure": {"cell": {"a": 4.113, "c": 6.656}, "sites": [["Fe", "1a", 0, 0, 0], ["Fe", "1b", 0, 0, 0.5], ["Fe", "1c", 0.5, 0.5, 0], ["Rh", "4i", 0, 0.5, 0.2381], ["Sn", "1d", 0.5, 0.5, 0.5]], "relaxed_in": "r²SCAN", "starting_structure": "a calculated one from the Alexandria database"}, "values": {"sites": {"Fe1": {"Vzz_1e21_V_per_m2": -1.07, "asymmetry": 0.01, "Vzz_axis": "along c"}, "Fe2": {"Vzz_1e21_V_per_m2": -2.57, "asymmetry": 0.0, "Vzz_axis": "along c"}, "Fe3": {"Vzz_1e21_V_per_m2": 0.56, "asymmetry": 0.0, "Vzz_axis": "along c"}, "Rh": {"Vzz_1e21_V_per_m2": 2.31, "asymmetry": 0.92}, "Sn": {"Vzz_1e21_V_per_m2": -2.48, "asymmetry": 0.0}}}, "ground_state": {"method": "r²SCAN", "program": "dft", "energy_above_hull_meV_per_atom": 34, "magnetic_order": "ferrimagnetic"}, "notes_on_the_results": {"notes": ["By Löwdin's projections, Fe1's d orbitals hold 6.34 electrons, and dxy + dx²−y² − (dxz + dyz)/2 − dz² is −0.05, with z along the axis of Vzz; Fe2's d orbitals hold 6.45 electrons, and dxy + dx²−y² − (dxz + dyz)/2 − dz² is −0.04, with z along the axis of Vzz; Fe3's d orbitals hold 6.42 electrons, and dxy + dx²−y² − (dxz + dyz)/2 − dz² is 0.00, with z along the axis of Vzz. These counts move charge from anions to cations, so they compare only between sites with like neighbours, and to about 0.03 electron. A positive imbalance makes Vzz more positive, but uneven p orbitals, which aren't counted, often outweigh it.", "At Rh and Sn, a coarser mesh of k-points may change the gradient by up to a quarter, or by 0.04 × 10²¹ V/m² where it is small.", "Where the asymmetry is near 1, Vzz's sign and axis say little.", "The remaining notes are on the crystal's structure and ground state.", "The crystal's relaxation began in space group Pmma with 16 atoms in the primitive cell, and ended within 0.03 Å of the higher symmetry of space group P4/mmm."]}, "run_times": {"this_property": ["r²SCAN single point with electric field gradients, 2 runs (16 atoms, spin-polarised): 76 s (360 k-points) and 2.2 min (840 k-points) on 16 vCPUs (Intel Xeon).", "r²SCAN single point (16 atoms, 400 k-points, spin-polarised): 90 s on 16 vCPUs (Intel Xeon).", "Together these used 79 vCPU-minutes."]}}